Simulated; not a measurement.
{"property": "capture of carriers at a defect's level", "host": "monoclinic HfO₂", "formula": "HfO2", "space_group": "P2_1/c", "defect": "Zr on a site of Hf next to an interstitial O", "symbol": "Zr_Hf–O_i", "level": "(+1/0)", "series": ["Capture at the levels of Zr_Hf–O_i in monoclinic HfO₂", "Capture at the (+1/0) level of Zr_Hf in monoclinic HfO₂, alone and with a neighbouring defect", "Capture at the (+1/0) level of O_i in monoclinic HfO₂, alone and with a neighbouring defect"], "method": "Every value is calculated by DFT, and not measured, in our plane-wave PAW DFT code. Each is under its method's name: the screened hybrid HSE06; DD-r²SCAN, which is r²SCAN with a share of 1/ε∞ = 0.22 of unscreened exact exchange; the middle-range hybrid HISS; or plain r²SCAN, whose gap is too narrow. The cell has 144 sites, on r²SCAN's lattice, with one mean-value k-point and smooth cutoffs centred on 510 eV (HSE06 and HISS) and 540 eV (DD-r²SCAN and r²SCAN). Each charge's start came from a search of many sites, shapes and spins in r²SCAN and HSE06, on an earlier build. HSE06 relaxed those starts. To find two states that a downhill path joins, one charge's structure is then given the other charge and relaxed. Each method relaxed both states at those spins, and followed each along the line through the minima, with closed shells kept unpolarised. Lower electronic states were searched for at both minima's structures, and not at the other points. The points take a looser SCF tolerance than the default, which moved a test's energy by under 0.2 meV. Where the carrier leaves its orbital on the defect, the difference of the two curves is extended as a straight line. Levels have Kumagai and Oba's correction (Phys. Rev. B 89, 195205), and count from that method's own band edges. The ions beyond the cell are added, as a second vibration that a point charge displaces, to the relaxation energies, Huang–Rhys factors, light, barriers and cross-sections. Cross-sections follow Alkauskas, Yan and Van de Walle (Phys. Rev. B 90, 075202), on each method's anharmonic curves. All take HSE06's electron–phonon coupling with the bands within 26 meV of the edge, uncorrected for the cell's charge, and a point charge's Sommerfeld factor at HSE06's harmonic mean mass. That analysis is by our own code. There is no spin–orbit coupling, dispersion term, vibrational entropy or narrowing of the gap by vibrations.", "lab_check": {"result": "This kind missed most of the marks that were set before it was compared with measurements. Only its levels passed. The figures are HSE06's, mostly for Si, Ge and GaN, and no gate oxide or silicon nitride was checked.", "levels": "Passed in HSE06 and DD-r²SCAN, and missed in the other two. 55 of 57 were found, and missed by 0.13 eV on average (10% of the gap), and by up to 0.67. DD-r²SCAN's missed by 0.13, HISS's by 0.18 and r²SCAN's by 0.28. Differences within a host missed by 0.14 eV, which is 90% of their mean size, though those over 0.2 eV had the right sign in 93% of pairs. The only three in oxides (Ga₂O₃ and ZnO) were all about 0.4 eV too shallow (34 to 71% of their depth). HSE06's gaps of GaN and AlN are 8% too narrow, and the other hybrids' 5 to 16% too wide. Oxides' gaps may be further off.", "relaxation_energies": "Missed. 20 were too large by 0.17 eV on average (53% of the measured mean), as an offset and not a factor, and the other hybrids' were larger still. In GaN about 0.07 eV of that comes from how the measured ones are defined. Changes within a host were good to 28%, and those over 0.1 eV had the right sign in 96% of pairs. Ten phonon energies were 37% too low, largely as they leave out the ions beyond the cell.", "light": "Missed. All 16 energies were too low, by 0.45 eV on average (17%; DD-r²SCAN's missed by 12% and HISS's by 11%) and by up to 1.3 in ZnO, though changes over 0.2 eV within a host all had the right sign. Ten widths in GaN were within 11% on average, but their order was unreliable.", "cross_sections": "Missed badly. 30 of 44 got a value. The 16 that release under three times their relaxation energy were off by a median factor of 10, and by up to 10⁵. The other 14 were off by a median factor of about 6,000, and by up to 10¹⁰ or more, nearly all too low, as were all 7 at attractive centres.", "barriers": "Missed. The cross-sections' own had a value for only 11, which missed by 0.02 eV on average, or as much as their size. Of the 16 classical barriers on the curves, 8 were under 0.1 eV, and the rest were 0.12 to 2.3 eV. So a high barrier or a small cross-section here doesn't show that the real capture is slow."}, "known_error": "A random sample, of 69 levels of 25 defects, was repeated in HSE06 in a cell about twice as large, at one k-point. In gaps over 2 eV the levels moved by 0.3% of the gap on average, the relaxation energies by 1.5% of their mean and the barriers by 5% of theirs. In narrower gaps those were 1.3%, 7% and 27%, the last mostly in a few cases. Cross-sections typically moved under twofold, but at worst by over 10⁵ (in Ge). By the later, fuller set of those repeats, about one in nine distances between the minima, and one in seven Huang–Rhys factors, moved by 10% or more. Searching 26 crossings in all coordinates changed their barriers by about 20% of their mean, and lowered 5 by over 0.1 eV. In a small cell, VASP's HSE06 repeated 172 sums of the two relaxation energies to 0.3% of their mean in the wider gaps, and to 0.5% in the narrower. In one more it ended in another electronic state, and was 55% higher. A barrier that rests on an extended curve is rough. Searching 61 defects again, with three times the random moves, found a lower state at 7 of their 183 stable charges (4%).", "definitions": "Q is the mass-weighted distance along the straight line from the higher charge's minimum (x = 0) to the lower's (x = 1). A charge's relaxation energy is its energy at the other's structure above its own minimum. Its phonon energy is from the cell's curvature along Q about that minimum, and its Huang–Rhys factor counts the phonons in its relaxation. A barrier on the curves is the least classical energy at which the two states meet, with the carrier at its band's edge. Tunnelling or a crossing off the line can make a real activation energy far lower, and a repulsive centre's field adds to it. Marcus's is (released − λ)²/4λ, for the mean relaxation energy λ, where the two are within twofold. A capture is inverted if it releases more than the final charge's relaxation energy. Light's energies are vertical ones, between the level and that band's edge. They're given where they lie in the gap and both charges keep the carrier on the defect, and don't show that it glows. A width is at half height, for a Gaussian. It takes one vibration along the line for all those in the cell, and so is narrower than they would give wherever soft and stiff ones both take part. A cross-section is for direct capture by many phonons alone, into one final structure, and is the coefficient over √(3kT/m), with the density-of-states mass. It leaves out capture through excited or hydrogen-like states, other vibrations, Auger capture and light, so a real one can be far larger. The carrier is taken to be in its band, though many oxides trap holes by themselves. A host's atom between the sites, with an empty site beside it, has sometimes just swung aside by about 1 Å, with its bonds whole. A small v is a vacancy.", "notes_with_values_in_HSE06_unless_they_name_another_method": ["In this host HSE06 traps a hole with no defect, about 0.11 eV from its band's edge. So a defect binds one only by as much as its level is deeper than that.", "Some of these results are doubtful; see the notes after them."], "band_gap_eV": {"HSE06": 5.72, "DD-r²SCAN": 6.58, "HISS": 6.58, "r²SCAN": 4.59}, "level_above_valence_band_eV": {"HSE06": 0.92, "DD-r²SCAN": 1.31, "HISS": 1.33, "r²SCAN": 0.29}, "distance_between_the_minima_u½Å": {"HSE06": 6.18, "DD-r²SCAN": 6.21, "HISS": 6.27, "r²SCAN": 6.21}, "longest_move_of_an_atom_Å": {"HSE06": 0.87, "DD-r²SCAN": 0.87, "HISS": 0.88, "r²SCAN": 0.87}, "part_of_each_relaxation_energy_from_ions_beyond_the_cell_eV": 0.28, "states": [{"charge": 1, "net_spin_μB": 1, "structure_in_HSE06": "One Zr lies on a 7-fold site of Hf, with 8 O at 2.09 to 2.28 Å. One O lies between the sites, with 1 O at 1.36 Å, 1 Zr at 2.17 Å and 2 Hf at 2.59 to 2.77 Å. Those two atoms are 2.17 Å apart.", "relaxation_is_a_rough_one_from_an_extended_curve_in": "HSE06, DD-r²SCAN and r²SCAN", "relaxation_energy_eV": {"HSE06": 1.27, "DD-r²SCAN": 1.38, "HISS": 1.56, "r²SCAN": 0.99}, "phonon_energy_meV": {"HSE06": 24, "DD-r²SCAN": 25, "HISS": 25, "r²SCAN": 23}, "Huang_Rhys_factor": {"HSE06": 44.0, "DD-r²SCAN": 48.0, "HISS": 54.0, "r²SCAN": 34.0}}, {"charge": 0, "net_spin_μB": 0, "structure_in_HSE06": "One Zr lies on a 7-fold site of Hf, with 8 O at 2.06 to 2.30 Å. One O lies 0.77 Å from a 3-fold site of O, with 1 O at 1.45 Å, 2 Hf at 2.18 to 2.48 Å and 1 Zr at 2.25 Å. Those two atoms are 2.25 Å apart.", "relaxation_energy_eV": {"HSE06": 1.78, "DD-r²SCAN": 1.86, "HISS": 1.93, "r²SCAN": 1.61}, "phonon_energy_meV": {"HSE06": 30, "DD-r²SCAN": 31, "HISS": 31, "r²SCAN": 30}, "Huang_Rhys_factor": {"HSE06": 52.0, "DD-r²SCAN": 55.0, "HISS": 56.0, "r²SCAN": 48.0}}], "electron_capture": {"reaction": "Zr_Hf–O_i(+1) + e⁻ → Zr_Hf–O_i(0)", "centre": "attractive", "energy_released_eV": {"HSE06": 4.8, "DD-r²SCAN": 5.27, "HISS": 5.24, "r²SCAN": 4.3}, "barrier_on_the_curves_eV": {"HSE06": "over 2.5", "DD-r²SCAN": "over 2.5", "HISS": "over 2.5", "r²SCAN": "over 2.5"}, "Marcus's_barrier_eV": {"HSE06": 1.76, "DD-r²SCAN": 2.05, "HISS": 1.76, "r²SCAN": 1.73}, "emitted_light_eV": {"HSE06": 3.02, "DD-r²SCAN": 3.41, "HISS": 3.32, "r²SCAN": 2.69}, "its_width_at_0_K_eV": {"HSE06": 0.41, "DD-r²SCAN": 0.42, "HISS": 0.42, "r²SCAN": 0.4}, "doubts_on_the_cross_section": "An attractive centre often captures much faster through its hydrogen-like states.", "direct_multiphonon_cross_section_at_300_K_cm²": {"HSE06": "under 1e-24", "DD-r²SCAN": "under 1e-24", "HISS": "under 1e-24", "r²SCAN": "under 1e-24"}, "in_HSE06": {"coupling_eV_per_u½Å": 0.016, "coupling_taken_at": "Zr_Hf–O_i(+1)", "Sommerfeld_factor_at_300_K": 10.0}}, "hole_capture": {"reaction": "Zr_Hf–O_i(0) + h⁺ → Zr_Hf–O_i(+1)", "centre": "neutral", "energy_released_eV": {"HSE06": 0.92, "DD-r²SCAN": 1.31, "HISS": 1.33, "r²SCAN": 0.29}, "barrier_rests_on_an_extended_curve_in": "HSE06, DD-r²SCAN and r²SCAN", "barrier_on_the_curves_eV": {"HSE06": 0.06, "DD-r²SCAN": 0.0, "HISS": 0.02}, "Marcus's_barrier_eV": {"HSE06": 0.06, "DD-r²SCAN": 0.01, "HISS": 0.02, "r²SCAN": 0.2}, "absorbed_light_that_frees_the_carrier_eV": {"HSE06": 2.7, "DD-r²SCAN": 3.17, "HISS": 3.26, "r²SCAN": 1.9}, "doubts_on_the_cross_section": "A value over 1.4e-14 cm² passes what s-wave scattering allows at 300 K, so it only shows that the capture is very fast.", "direct_multiphonon_cross_section_at_300_K_cm²": {"HSE06": 6.1e-15, "DD-r²SCAN": 3e-14, "HISS": 1.8e-14, "r²SCAN": 1.5e-17}, "its_range_among_the_hybrids_in_decades": 0.7, "in_HSE06": {"coupling_eV_per_u½Å": 0.013, "coupling_taken_at": "Zr_Hf–O_i(+1)", "Sommerfeld_factor_at_300_K": 1.0, "coefficient_at_300_K_cm³_per_s": 4e-08, "cross_section_cm²": {"150 K": 6.2e-15, "450 K": 6.3e-15}, "its_activation_energy_near_300_K_eV": 0.0}}, "agreement_between_methods": {"the_level_lies": {"in the gap's lower half": "HSE06, DD-r²SCAN, HISS and r²SCAN"}, "the_lower_barrier_on_the_curves_is": {"the hole's": "HSE06, DD-r²SCAN, HISS and r²SCAN"}, "the_electron's_capture_is": {"inverted": "HSE06, DD-r²SCAN, HISS and r²SCAN"}, "the_hole's_capture_is": {"not inverted": "HSE06, DD-r²SCAN, HISS and r²SCAN"}, "range_of_λ_among_the_hybrids_as_percent_of_its_mean": 13}, "atoms_in_HSE06": {"orbital_that_takes_the_carrier": "By Löwdin's projections at x = 0.5 and one k-point, which can make like atoms differ, it has 41% on O1 (mostly p), 19% on O2 (mostly p), 13% on O9 (mostly p) and 12% on O4 (mostly p), and 2% on the half of the atoms that is furthest from the defect.", "bonds_and_near_distances_that_change_most_Å_from_+1_to_0": ["Hf3–O1 2.984 → 2.264", "Hf2–O1 2.773 → 2.223", "Hf1–O1 2.591 → 3.090", "O1–O4 2.21 → 2.62", "O2–Hf2 2.349 → 2.475", "O14–Hf4 2.290 → 2.191", "O2–O1 1.356 → 1.450"], "columns": "atom | place at x = 0, in Å from the defect's middle | move to x = 1, in Å | moments at x = 0 and 1, in μB | Bader charges likewise", "nearest_atoms": ["Zr1 | 0.85 0.18 -0.65 | -0.09 -0.07 0.01 | 0.00 0.00 | 2.72 2.73", "O1 | -0.85 -0.18 0.65 | 0.12 -0.77 -0.15 | 0.52 0.00 | -0.32 -0.74", "O2 | -0.58 -1.41 0.13 | 0.48 -0.54 -0.48 | 0.16 0.00 | -0.64 -0.72", "O3 | 1.86 1.61 -1.79 | -0.03 0.00 0.02 | 0.00 0.00 | -1.39 -1.40", "O4 | -0.89 1.30 -0.99 | -0.06 -0.07 0.05 | 0.17 0.00 | -1.25 -1.35", "O5 | 1.44 1.58 0.83 | -0.04 -0.05 0.01 | 0.00 0.00 | -1.40 -1.40", "O6 | 2.32 -1.06 -1.55 | 0.01 0.00 -0.02 | 0.00 0.00 | -1.40 -1.40", "O7 | -0.03 -0.63 -2.41 | 0.06 0.12 -0.14 | 0.01 0.00 | -1.35 -1.35", "O8 | 1.77 -0.99 1.06 | 0.06 -0.01 0.01 | 0.00 0.00 | -1.41 -1.40", "O9 | -0.93 -0.75 2.87 | -0.01 0.07 0.03 | 0.09 0.00 | -1.30 -1.35", "O10 | -1.41 1.98 1.76 | 0.01 -0.06 -0.02 | 0.00 0.00 | -1.35 -1.36", "Hf1 | -2.58 0.45 2.48 | -0.02 0.02 0.04 | 0.00 0.00 | 2.79 2.77", "O11 | -3.30 -1.05 1.09 | 0.00 0.05 0.01 | 0.00 0.00 | -1.40 -1.40", "Hf2 | 0.33 -2.19 2.14 | -0.02 0.09 -0.06 | 0.01 0.00 | 2.77 2.78", "Hf3 | -2.35 -2.64 -0.14 | 0.17 0.07 -0.01 | 0.00 0.00 | 2.75 2.77", "O12 | -0.53 1.95 -3.51 | -0.03 0.06 0.02 | 0.01 0.00 | -1.35 -1.35", "O13 | -0.99 -3.97 -0.86 | -0.10 -0.23 0.05 | 0.00 0.00 | -1.36 -1.35", "O14 | 1.35 -3.64 0.86 | 0.06 -0.07 0.03 | 0.00 0.00 | -1.41 -1.40", "Hf4 | 2.54 -4.72 2.49 | -0.02 0.01 0.00 | 0.00 0.00 | 2.77 2.77"]}, "curves_in_HSE06": {"columns": "x | Q in u½Å | the cell's energy in eV above its own minimum, of Zr_Hf–O_i(+1) | of Zr_Hf–O_i(0). Brackets mark a point that the curve leaves out, as one charge's electrons are changing their state there or before it, and a dash one that wasn't obtained.", "points": ["-0.76 | -4.69 | 2.609 | 5.092", "-0.58 | -3.61 | 1.422 | 3.706", "-0.41 | -2.54 | 0.633 | 2.719", "-0.25 | -1.57 | 0.215 | 2.105", "0.00 | 0.00 | 0.000 | 1.496", "0.12 | 0.77 | 0.037 | 1.287", "0.25 | 1.54 | 0.127 | 1.091", "0.38 | 2.32 | 0.246 | 0.884", "0.50 | 3.09 | 0.377 | 0.659", "0.62 | 3.86 | 0.510 | 0.428", "0.75 | 4.63 | 0.647 | 0.216", "0.88 | 5.40 | 0.788 | 0.061", "1.00 | 6.18 | (0.913) | 0.000", "1.20 | 7.38 | (1.145) | 0.185", "1.34 | 8.30 | – | 0.624", "1.50 | 9.28 | – | 1.413", "1.67 | 10.30 | – | 2.599"]}, "host_crystal": {"primitive_cell_Å": ["5.1136 0.0000 -0.0068", "0.0000 5.1816 0.0000", "-0.8647 0.0000 5.2237"], "supercell_matrix": [[-1, 2, -1], [1, 2, 1], [2, -1, -1]], "nearest_image_Å": 12.4, "means_over_directions_in_r²SCAN": {"optical_permittivity": 4.55, "static_permittivity": 17.6, "mean_longitudinal_optical_phonon_meV": 83}, "masses_of_one_band_and_valley_in_HSE06": {"electron": {"density_of_states": 1.6, "harmonic_mean": 1.3}, "hole": {"density_of_states": 3.1, "harmonic_mean": 2.7}}}, "notes_on_the_results": {"notes_with_values_in_HSE06_unless_they_name_another_method": ["Zr_Hf–O_i(+1) is never the lowest charge (a negative U), by at least 0.01 eV: +2 and 0 are equal at 0.91 eV from the valence band's edge.", "In HSE06, DD-r²SCAN, HISS and r²SCAN an atom moves by over 0.6 Å, so one straight vibration describes the change only roughly."]}, "run_times": ["HSE06 relaxation and search for lower electronic states in our DFT code, 3 runs (145 atoms): 29 to 35 s each on one H100.", "HSE06 in our DFT code: both charges' relaxations, the points of both curves, and the searches for lower electronic states (145 atoms): 269 s on one H100.", "HSE06 relaxation of the perfect supercell, and band edges in the primitive cell, in our DFT code (144 atoms): 19 s on one H200.", "HSE06 electron–phonon couplings with the band edges in our DFT code (145 atoms): 141 s on one H100.", "DD-r²SCAN in our DFT code: both charges' relaxations, the points of both curves, and the searches for lower electronic states (145 atoms): 439 s on one H100.", "DD-r²SCAN relaxation of the perfect supercell, and band edges in the primitive cell, in our DFT code (144 atoms): 17 s on one H200.", "HISS in our DFT code: both charges' relaxations, the points of both curves, and the searches for lower electronic states (145 atoms): 322 s on one H100.", "HISS relaxation of the perfect supercell, and band edges in the primitive cell, in our DFT code (144 atoms): 49 s on one H200.", "r²SCAN in our DFT code: both charges' relaxations, the points of both curves, and the searches for lower electronic states (145 atoms): 1,513 s on 32 vCPUs (AMD EPYC 9755).", "r²SCAN relaxation of the perfect supercell, and band edges in the primitive cell, in our DFT code (144 atoms): 20 s on 32 vCPUs (AMD EPYC)."]}